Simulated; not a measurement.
{"property": "hyperfine couplings of a paramagnetic defect, as ESR and ENDOR would see them", "host": "tetragonal SrTiO₃", "formula": "SrTiO3", "defect": "Mn on a site of Ti", "symbol": "Mn_Ti", "charge": -1, "spin_S": "2", "method": "Every coupling is calculated by DFT, and not measured, in the plane-wave PAW program VASP 6.6.1 (a patched build), with the tensors as in Szász, Hornos, Marsman and Gali (Phys. Rev. B 88, 075202). Each is under its method's name: the screened hybrid HSE06; DD-PBE0, an unscreened hybrid with a share of 1/ε∞ = 0.177 of exact exchange (with ε∞ from r²SCAN in our DFT code); the meta-GGA r²SCAN; or the GGA PBEsol. With less exact exchange a trapped carrier tends to spread further. The cell has 130 sites, on r²SCAN's lattice from our DFT code, with the Γ point alone, a cutoff of 400 eV and the PAW files Mn_pv, O, Sr_sv_GW and Ti_sv. The starting structure and the spin came from an earlier search over sites, shapes and spins, in r²SCAN and HSE06 in our DFT code. HSE06 relaxed it at that spin, aiming at forces under 0.05 eV/Å. Each method was then made self-consistent at that one structure and spin, from HSE06's orbitals. The contact term includes VASP's perturbative term for the core's polarisation at Mn, O and Ti, which VASP finds with a GGA's potential in every method. No zero-field splitting is given, since this method can't give one for spins on heavier atoms or on separate anions. The calculation is scalar-relativistic, with no spin–orbit coupling, and so has no g shift and no orbital term. It has no vibrations either. Nuclear spins, moments and abundances are from EasySpin's table, after Stone (IAEA INDC(NDS)-0658 and 0650).", "lab_check": "For transition-metal guests' own nuclei, the method missed its check against 28 measured couplings: HSE06's median error in a coupling's size was 39%, with 8 within 30%. DD-PBE0's was 39%, r²SCAN's 51% and PBEsol's 48%. Even the 16 d³ and d⁵ ions of V to Fe, which have little orbital moment, were all too small in size in HSE06, by 30 to 57%. The 5 d⁷ and d⁸ ions of Co, Ni and Cu, whose orbital term is left out, were all too large, by 15 to 216%. For nuclei other than transition-metal guests' own, the method passed its check against 73 measured couplings of 45 centres: HSE06's median error in a coupling's size was 7%, with 65 within 30%. DD-PBE0's was 7%, r²SCAN's 10% and PBEsol's 19%. HSE06's median error in 16 measured quadrupole couplings' sizes was 8%, and 58 of 71 centres had the point group of their source's model. Signs weren't checked, and many of the measured values were read from abstracts or from others' tables. Another 8 measured centres have no finished calculation.", "known_error": "In tests in HSE06 on a few centres, the largest coupling of the atom with the most spin changed by up to 7% in a cell twice as large (5 centres, in SiC, AlN, Si₃N₄ and HfO₂), by up to 3% with a higher cutoff and finer grids (9 centres), and by under 1% when relaxed further (10). In the first two of those tests, weaker couplings changed by up to 11% and 6%. All of those were at the Γ point. For five more centres in smaller cells of InGaZnO₄, In₂O₃ and ZnO, three of them at a mean-value point, the higher cutoff and finer grids changed none by over 4%. In narrower gaps the spin reaches further, and the errors are larger: for Se⁺ in Si, in PBEsol, 512 sites on a mesh changed the nearest Si's coupling by about 20%, and a weaker one by over a factor of two. Each PAW file was tested on a few small radicals or free ions, against all-electron X2C in PySCF in the same functional, with the coupling's operator by our own code. Each isotope below has VASP's error in a for the worst test with s-like spin, and for the worst with pure p or d spin, whose a comes from polarisation alone, where there was such a test. Those errors are percentages of the all-electron HSE06 value, and a positive one lies on the side away from zero. With p or d spin, much of r²SCAN's and PBEsol's difference from HSE06 in a is this error in the core's treatment, so b and the atoms' spins compare the functionals more fairly. The field gradients weren't tested in that way. Quadrupole couplings of B, Zn, Ga, Ge and In may be somewhat off. Searching 47 defects again, with three times the random moves, found a state that was over 0.1 eV lower at 5 of their 154 stable charges (3%), all in oxides.", "definitions": "Couplings are for H = S·A·I, with the state's whole spin S, and include the sign of the isotope's magnetic moment. The isotropic part a is the contact term. The axial part b is half of the dipolar principal value of largest size, so an axial tensor has a + 2b along its axis and a − b across it. At g = 2, 28.0 MHz splits a line by 1 mT. Vzz is the electric field gradient's principal value of largest size, and η is |Vxx − Vyy|/|Vzz|. In the methods other than HSE06, b and Vzz are from the principal values whose axes lie nearest to HSE06's. An atom's spin is the net spin, in electrons, of all the space that is nearer to it than to any other atom, so a vacancy's is shared among its neighbours. The parts by angular momentum are those within its PAW sphere, which misses much of a diffuse orbital and can take in some of a neighbour's. Places are in Å from the defect's middle. They and the axes are in the Cartesian frame of the primitive cell below. A small v is a vacancy.", "notes": ["Spin lies in the d shell of Mn. Except in high-spin d⁵ and octahedral d³, the missing orbital term can change its couplings by up to a factor of three, or even their sign.", "In the search for starts, HSE06's perfect cell of this host gained energy by distorting, so some of the distortion here may be the host's own."], "structure_in_HSE06": {"in_words": "One Mn lies on a 6-fold site of Ti, with 6 O at 1.92 to 2.10 Å.", "atoms_as_element_x_y_z_spin": ["Mn 0.00 0.00 0.00 3.69", "O 1.34 1.38 0.01 0.02", "O -1.37 -1.37 0.03 0.02", "O 1.38 -1.37 0.15 0.03", "O -1.41 1.38 -0.11 0.02", "O 0.06 -0.09 -2.08 0.06", "O -0.12 0.12 2.10 0.06", "Sr 0.01 -2.75 1.91 0.00", "Sr -2.74 0.00 1.93 0.00", "Sr 0.01 2.74 1.93 0.00", "Sr 2.75 -0.01 1.92 0.00", "Sr 0.01 2.72 -1.98 0.00", "Sr -2.73 0.00 -1.98 0.00", "Sr 0.00 -2.74 -1.97 0.00", "Sr 2.74 0.00 -1.97 0.00"]}, "spin_on_all_atoms_by_element": {"HSE06": {"Mn": 3.69, "O": 0.22, "Sr": 0.0, "Ti": 0.09}, "DD-PBE0": {"Mn": 3.65, "O": 0.25, "Sr": 0.0, "Ti": 0.1}, "r²SCAN": {"Mn": 3.61, "O": 0.25, "Sr": 0.0, "Ti": 0.14}, "PBEsol": {"Mn": 3.44, "O": 0.35, "Sr": 0.01, "Ti": 0.2}}, "isotopes": {"⁵⁵Mn": {"I": "5/2", "γ/2π_MHz/T": 10.529, "Q_barn": 0.33, "natural_abundance_percent": 100.0, "tests_on_radicals": {"with pure d spin": {"all_electron_a_in_HSE06_MHz": -291, "VASP's_error_percent": {"HSE06": -9, "r²SCAN": 13, "PBEsol": 0}}}}, "¹⁷O": {"I": "5/2", "γ/2π_MHz/T": -5.774, "Q_barn": -0.0256, "natural_abundance_percent": 0.038, "tests_on_radicals": {"with s-like spin": {"all_electron_a_in_HSE06_MHz": -275, "VASP's_error_percent": {"HSE06": 3, "r²SCAN": 15, "PBEsol": 6}}, "with pure p spin": {"all_electron_a_in_HSE06_MHz": -58.8, "VASP's_error_percent": {"HSE06": 5, "r²SCAN": 69, "PBEsol": 19}}, "VASP's_error_in_b_in_HSE06_percent": 2}}, "⁴⁷Ti": {"I": "5/2", "γ/2π_MHz/T": -2.404, "Q_barn": 0.302, "natural_abundance_percent": 7.44, "tests_on_radicals": {"with pure d spin": {"all_electron_a_in_HSE06_MHz": 54.8, "VASP's_error_percent": {"HSE06": 21, "r²SCAN": -7}}, "with s-like spin": {"all_electron_a_in_HSE06_MHz": -40.1, "VASP's_error_percent": {"HSE06": -18, "r²SCAN": 28, "PBEsol": -20}}, "VASP's_error_in_b_in_HSE06_percent": 6}}}, "about_the_shells": "No symmetry was imposed on the runs. The approximate point group has those of the crystal's operations that keep the nearby atoms within 0.07 Å (0.2 Å in a flexible network, if its bonds match), and the main spins and their couplings within 15%, in HSE06 or on a mesh if one was run. Spins and tensors are averaged over it, since the supercell and its k-point often have less symmetry than the defect. Where they split like nuclei by more than that, the group found is too low. A shell is the nuclei of one element that lie about as far from the defect's middle and whose principal values match within about 5% of the largest, by symmetry or by chance. Its values are their mean, and its place, neighbours and axis are those of one of them. Only the defect's own atoms, those with the most spin and the most strongly coupled are given, and none that lies nearly as close to the defect's image in the next cell. The values are for one frozen structure, whose spin can be gathered on fewer atoms than ESR finds. A real centre that hops or tunnels between like distortions shows their average, and one on another of the host's sites may differ.", "approximate_point_group": "C1", "shells": [{"nucleus": "⁵⁵Mn", "count": 1, "role": "the defect's own and the one with the most spin in HSE06", "place_Å": "0.00 0.00 0.00", "neighbours": "6 O at 1.92 to 2.10 Å", "spin_on_each_atom": {"HSE06": 3.694, "DD-PBE0": 3.646, "r²SCAN": 3.61, "PBEsol": 3.437}, "spin_in_its_sphere_in_HSE06": {"s": 0.02, "p": 0.026, "d": 3.644}, "isotropic_a_MHz": {"HSE06": -133, "DD-PBE0": -128, "r²SCAN": -110, "PBEsol": -113}, "core's_part_of_a_in_HSE06_MHz": -238, "axial_b_MHz": {"HSE06": 32.3, "DD-PBE0": 31.6, "r²SCAN": 29.8, "PBEsol": 28.9}, "principal_values_in_HSE06_MHz": [-180, -151, -68.6], "axis_of_b_in_HSE06": "-0.04 0.05 1.00", "quadrupole_coupling_eQVzz/h_MHz": {"HSE06": -60.7, "DD-PBE0": -57.3, "r²SCAN": -50.1, "PBEsol": -46.3}, "η_in_HSE06": 0.36}, {"nucleus": "¹⁷O", "count": 2, "place_Å": "0.06 -0.09 -2.08", "from_the_nearest_atom_with_the_most_spin_Å": 2.09, "neighbours": "1 Ti at 1.83 Å, 1 Mn at 2.09 Å and 4 Sr at 2.65 to 2.82 Å", "spin_on_each_atom": {"HSE06": 0.06, "DD-PBE0": 0.063, "r²SCAN": 0.064, "PBEsol": 0.072}, "spin_in_its_sphere_in_HSE06": {"s": 0.007, "p": 0.038}, "isotropic_a_MHz": {"HSE06": -16.3, "DD-PBE0": -16.5, "r²SCAN": -17.9, "PBEsol": -16.5}, "core's_part_of_a_in_HSE06_MHz": 1.45, "axial_b_MHz": {"HSE06": -1.84, "DD-PBE0": -1.86, "r²SCAN": -1.85, "PBEsol": -1.87}, "principal_values_in_HSE06_MHz": [-19.9, -14.5, -14.4], "axis_of_b_in_HSE06": "-0.03 0.03 1.00", "quadrupole_coupling_eQVzz/h_MHz": {"HSE06": -0.42, "DD-PBE0": -0.4, "r²SCAN": -0.48, "PBEsol": -0.41}, "η_in_HSE06": 0.4}, {"nucleus": "¹⁷O", "count": 1, "place_Å": "1.38 -1.37 0.15", "from_the_nearest_atom_with_the_most_spin_Å": 1.95, "neighbours": "1 Ti at 1.93 Å, 1 Mn at 1.95 Å and 4 Sr at 2.62 to 2.87 Å", "spin_on_each_atom": {"HSE06": 0.025, "DD-PBE0": 0.03, "r²SCAN": 0.031, "PBEsol": 0.046}, "spin_in_its_sphere_in_HSE06": {"s": 0.001, "p": 0.005}, "isotropic_a_MHz": {"HSE06": -2.49, "DD-PBE0": -2.81, "r²SCAN": -4.52, "PBEsol": -3.26}, "core's_part_of_a_in_HSE06_MHz": 0.34, "axial_b_MHz": {"HSE06": 0.93, "DD-PBE0": 0.94, "r²SCAN": 0.98, "PBEsol": 1.03}, "principal_values_in_HSE06_MHz": [-3.81, -3.04, -0.63], "axis_of_b_in_HSE06": "-0.66 0.73 -0.17", "quadrupole_coupling_eQVzz/h_MHz": {"HSE06": -2.87, "DD-PBE0": -2.82, "r²SCAN": -2.79, "PBEsol": -2.59}, "η_in_HSE06": 0.11}, {"nucleus": "¹⁷O", "count": 1, "place_Å": "1.34 1.38 0.01", "from_the_nearest_atom_with_the_most_spin_Å": 1.92, "neighbours": "1 Mn at 1.92 Å, 1 Ti at 1.96 Å and 4 Sr at 2.70 to 2.79 Å", "spin_on_each_atom": {"HSE06": 0.019, "DD-PBE0": 0.025, "r²SCAN": 0.023, "PBEsol": 0.043}, "spin_in_its_sphere_in_HSE06": {"s": -0.001}, "isotropic_a_MHz": {"HSE06": 0.2, "DD-PBE0": -0.11, "r²SCAN": -1.28, "PBEsol": -0.36}, "core's_part_of_a_in_HSE06_MHz": 0.16, "axial_b_MHz": {"HSE06": 1.64, "DD-PBE0": 1.64, "r²SCAN": 1.75, "PBEsol": 1.67}, "principal_values_in_HSE06_MHz": [3.48, -1.6, -1.27], "axis_of_b_in_HSE06": "0.66 0.75 0.04", "quadrupole_coupling_eQVzz/h_MHz": {"HSE06": -3.29, "DD-PBE0": -3.22, "r²SCAN": -3.25, "PBEsol": -2.92}, "η_in_HSE06": 0.1}, {"nucleus": "¹⁷O", "count": 1, "place_Å": "-1.41 1.38 -0.11", "from_the_nearest_atom_with_the_most_spin_Å": 1.98, "neighbours": "1 Ti at 1.88 Å, 1 Mn at 1.98 Å and 4 Sr at 2.67 to 2.83 Å", "spin_on_each_atom": {"HSE06": 0.02, "DD-PBE0": 0.023, "r²SCAN": 0.024, "PBEsol": 0.034}, "spin_in_its_sphere_in_HSE06": {"s": 0.001, "p": 0.001}, "isotropic_a_MHz": {"HSE06": -2.45, "DD-PBE0": -2.78, "r²SCAN": -4.38, "PBEsol": -3.34}, "core's_part_of_a_in_HSE06_MHz": 0.13, "axial_b_MHz": {"HSE06": 0.49, "DD-PBE0": 0.48, "r²SCAN": 0.48, "PBEsol": 0.45}, "principal_values_in_HSE06_MHz": [-3.23, -2.64, -1.47], "axis_of_b_in_HSE06": "0.76 -0.64 0.08", "quadrupole_coupling_eQVzz/h_MHz": {"HSE06": -2.34, "DD-PBE0": -2.27, "r²SCAN": -2.23, "PBEsol": -2.01}, "η_in_HSE06": 0.09}, {"nucleus": "¹⁷O", "count": 1, "place_Å": "-1.37 -1.37 0.03", "from_the_nearest_atom_with_the_most_spin_Å": 1.94, "neighbours": "1 Ti at 1.93 Å, 1 Mn at 1.94 Å and 4 Sr at 2.71 to 2.79 Å", "spin_on_each_atom": {"HSE06": 0.016, "DD-PBE0": 0.021, "r²SCAN": 0.019, "PBEsol": 0.035}, "spin_in_its_sphere_in_HSE06": {"s": -0.001, "p": -0.002}, "isotropic_a_MHz": {"HSE06": 0.27, "DD-PBE0": -0.03, "r²SCAN": -1.11, "PBEsol": -0.29}, "core's_part_of_a_in_HSE06_MHz": 0.05, "axial_b_MHz": {"HSE06": 1.34, "DD-PBE0": 1.34, "r²SCAN": 1.45, "PBEsol": 1.36}, "principal_values_in_HSE06_MHz": [2.96, -1.21, -0.93], "axis_of_b_in_HSE06": "0.74 0.67 -0.08", "quadrupole_coupling_eQVzz/h_MHz": {"HSE06": -3.07, "DD-PBE0": -3.0, "r²SCAN": -3.03, "PBEsol": -2.71}, "η_in_HSE06": 0.11}, {"nucleus": "⁴⁷Ti", "count": 1, "place_Å": "0.03 -0.02 -3.91", "from_the_nearest_atom_with_the_most_spin_Å": 3.91, "neighbours": "6 O at 1.83 to 2.04 Å", "spin_on_each_atom": {"HSE06": 0.021, "DD-PBE0": 0.024, "r²SCAN": 0.03, "PBEsol": 0.036}, "spin_in_its_sphere_in_HSE06": {"s": 0.001, "p": 0.002, "d": 0.022}, "isotropic_a_MHz": {"HSE06": -0.9, "DD-PBE0": -0.91, "r²SCAN": -1.04, "PBEsol": -0.81}, "core's_part_of_a_in_HSE06_MHz": 0.34, "axial_b_MHz": {"HSE06": -0.23, "DD-PBE0": -0.24, "r²SCAN": -0.26, "PBEsol": -0.3}, "principal_values_in_HSE06_MHz": [-1.35, -0.68, -0.66], "axis_of_b_in_HSE06": "0.04 -0.05 1.00", "quadrupole_coupling_eQVzz/h_MHz": {"HSE06": -27.2, "DD-PBE0": -27.1, "r²SCAN": -26.7, "PBEsol": -26.3}, "η_in_HSE06": 0.06}, {"nucleus": "⁴⁷Ti", "count": 1, "place_Å": "0.03 -0.01 3.89", "from_the_nearest_atom_with_the_most_spin_Å": 3.89, "neighbours": "6 O at 1.80 to 2.05 Å", "spin_on_each_atom": {"HSE06": 0.023, "DD-PBE0": 0.027, "r²SCAN": 0.034, "PBEsol": 0.043}, "spin_in_its_sphere_in_HSE06": {"s": 0.001, "p": 0.001, "d": 0.024}, "isotropic_a_MHz": {"HSE06": -0.87, "DD-PBE0": -0.86, "r²SCAN": -0.99, "PBEsol": -0.71}, "core's_part_of_a_in_HSE06_MHz": 0.37, "axial_b_MHz": {"HSE06": -0.2, "DD-PBE0": -0.22, "r²SCAN": -0.24, "PBEsol": -0.28}, "principal_values_in_HSE06_MHz": [-1.28, -0.68, -0.64], "axis_of_b_in_HSE06": "0.08 -0.08 0.99", "quadrupole_coupling_eQVzz/h_MHz": {"HSE06": -21.2, "DD-PBE0": -21.3, "r²SCAN": -20.8, "PBEsol": -21.5}, "η_in_HSE06": 0.09}], "agreement_between_methods": {"about": "Each is against HSE06. The overlap is 1 − Σ|s − s′|/Σ(|s| + |s′|) over all atoms, and is 1 where their spins are the same. The counts and the mean are over the shells above that have a principal value of 5 MHz or more in HSE06, and the mean is of the changes' sizes, in the principal value whose axis lies nearest to that of HSE06's largest.", "DD-PBE0": {"overlap_of_the_atoms'_spins": 0.99, "shells_with_the_same_sign_of_a": "2 of 2", "same_strongest_shell": true, "mean_change_in_the_largest_principal_value_percent": 2}, "r²SCAN": {"overlap_of_the_atoms'_spins": 0.98, "shells_with_the_same_sign_of_a": "2 of 2", "same_strongest_shell": true, "mean_change_in_the_largest_principal_value_percent": 11}, "PBEsol": {"overlap_of_the_atoms'_spins": 0.94, "shells_with_the_same_sign_of_a": "2 of 2", "same_strongest_shell": true, "mean_change_in_the_largest_principal_value_percent": 8}}, "host_crystal": {"space_group": "I4/mcm", "primitive_cell_Å": ["-5.5178 0.0000 0.0000", "0.0000 -5.5178 0.0000", "2.7589 2.7589 3.9129"], "supercell_matrix": [[-2, 1, 0], [-1, -1, 1], [2, 1, 3]], "nearest_image_Å": 12.3}, "run_times": ["a rough start in PBEsol or PBEsol+U, an HSE06 relaxation, and the couplings in HSE06 and then in the three other methods, in VASP (130 atoms): 4,797 s on 16 vCPUs (AMD EPYC)."]}